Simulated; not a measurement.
{"formula": "Cu2P2O7", "space_group": "C2/m", "property": "phonon spectrum", "method": {"name": "harmonic phonons by finite displacements in r²SCAN", "program": "Our DFT code for the forces and phonopy 4.13 for the interpolation, with our own scripts for the force constants and sums", "known_error": "In our tests of r²SCAN, 11 of 136 crystals with a measured structure had an imaginary mode, and in 7 crystals whose lowest mode was at 20i to 73i cm⁻¹, VASP's lay within 9 cm⁻¹ of it."}, "notes": ["The force constants are from frozen waves at 6 distinct wavevectors, on a superlattice that is at least 9 Å across.", "The LO–TO splitting is from Born charges and ε∞ found by perturbation theory in our DFT code with PBEsol+U, on the crystal as relaxed in PBEsol+U, with a U of 7 eV on Cu, so the longitudinal modes and the highest frequency are less sure than the rest.", "The optical frequencies at Γ are without the shift of the longitudinal modes.", "The zone's boundary is listed only where a wave doubles the cell.", "The dispersion's lines are in the reciprocal axes of the conventional cell, and run from Γ up to the wave that doubles the primitive cell. A point with * is interpolated, which is least sure for the lowest branches, and can make a real mode imaginary. At ζ = 0 the longitudinal modes have their shift for that direction. On a superlattice under 10 Å across, a low mode with * can be off by half or more, as one was in our test of HfVGe.", "A negative frequency is an imaginary one.", "Wavevectors q are in the reciprocal axes of the conventional cell. After ≡ comes the shortest equivalent one.", "The remaining notes are on the crystal's structure and ground state.", "r²SCAN can choose the wrong magnetic order, or give one to a crystal that really has none."], "caution": "Some of these results are doubtful; see the notes after them.", "structure": {"cell": {"a": 6.947, "b": 8.122, "c": 4.576, "beta": 110.08}, "sites": [["Cu", "4g", 0, 0.3118, 0], ["P", "4i", 0.199, 0, 0.4085], ["O", "2c", 0, 0, 0.5], ["O", "4i", 0.3786, 0, 0.7223], ["O", "8j", 0.2018, 0.1551, 0.2275]], "relaxed_in": "r²SCAN", "starting_structure": "a calculated one from the Materials Project"}, "values": {"has_imaginary_modes": true, "most_imaginary_frequency_cm-1": -56, "most_imaginary_at": "q = (0, 0, 1/2)", "highest_frequency_cm-1": 1223, "optical_frequencies_at_gamma_cm-1": [71, 85, 91, 147, 153, 204, 208, 212, 314, 317, 352, 355, 391, 401, 402, 421, 452, 499, 528, 529, 578, 594, 717, 931, 1025, 1043, 1079, 1107, 1123, 1132], "highest_longitudinal_frequency_at_gamma_cm-1": 1223, "frequencies_at_zone_boundary_cm-1": {"q = (0, 0, 1/2)": [-56, 94, 111, 112, 129, 135, 158, 199, 209, 263, 266, 274, 290, 312, 348, 355, 368, 373, 425, 443, 507, 533, 546, 593, 612, 724, 966, 982, 1074, 1109, 1112, 1134, 1176], "q = (1, 0, 1/2)": [-41, 82, 84, 89, 107, 117, 138, 140, 190, 199, 213, 299, 333, 350, 371, 386, 394, 395, 423, 426, 502, 530, 548, 585, 588, 726, 982, 990, 1057, 1091, 1120, 1122, 1161], "q = (1/2, 1/2, 1/2)": [-38, 90, 92, 101, 121, 132, 163, 189, 196, 219, 249, 289, 304, 329, 335, 382, 387, 400, 407, 429, 511, 539, 556, 595, 604, 719, 935, 1029, 1073, 1083, 1117, 1124, 1175], "q = (1, 0, 0) ≡ (0, 1, 0)": [36, 74, 100, 108, 128, 150, 164, 183, 215, 251, 258, 268, 283, 315, 347, 369, 382, 402, 406, 440, 496, 517, 543, 588, 631, 730, 937, 1033, 1043, 1100, 1114, 1115, 1188], "q = (1/2, 1/2, 0)": [39, 60, 88, 110, 118, 137, 142, 173, 204, 228, 254, 258, 302, 342, 369, 378, 384, 401, 408, 446, 506, 514, 577, 588, 614, 712, 972, 1003, 1056, 1083, 1114, 1123, 1197]}, "dispersion_cm-1": {"(ζ, 0, 0)": {"ζ = 0": [0, 0, 0, 71, 87, 91, 153, 156, 204, 208, 212, 314, 325, 352, 355, 391, 401, 402, 421, 452, 501, 529, 578, 593, 594, 717, 980, 1025, 1055, 1079, 1123, 1132, 1169], "ζ = 1/2*": [52, 59, 82, 100, 113, 137, 158, 163, 180, 218, 247, 270, 327, 352, 354, 375, 388, 403, 406, 446, 506, 510, 587, 587, 610, 719, 973, 1013, 1053, 1091, 1105, 1150, 1166], "ζ = 1": [36, 74, 100, 108, 128, 150, 164, 183, 215, 251, 258, 268, 283, 315, 347, 369, 382, 402, 406, 440, 496, 517, 543, 588, 631, 730, 937, 1033, 1043, 1100, 1114, 1115, 1188]}, "(0, ζ, 0)": {"ζ = 0": [0, 0, 0, 74, 85, 91, 147, 153, 208, 212, 219, 314, 317, 352, 355, 391, 401, 417, 421, 464, 499, 528, 529, 578, 617, 717, 931, 1025, 1043, 1079, 1107, 1132, 1224], "ζ = 1/4*": [-5, 49, 67, 73, 96, 101, 145, 165, 192, 205, 239, 308, 312, 350, 356, 391, 399, 408, 416, 460, 498, 527, 530, 580, 619, 719, 932, 1027, 1042, 1082, 1106, 1130, 1220], "ζ = 1/2*": [24, 57, 79, 96, 112, 144, 167, 183, 183, 193, 262, 290, 294, 348, 351, 382, 396, 398, 411, 451, 496, 523, 535, 585, 624, 723, 934, 1031, 1042, 1091, 1104, 1125, 1209], "ζ = 1": [36, 74, 100, 108, 128, 150, 164, 183, 215, 251, 258, 268, 283, 315, 347, 369, 382, 402, 406, 440, 496, 517, 543, 588, 631, 730, 937, 1033, 1043, 1100, 1114, 1115, 1188]}, "(0, 0, ζ)": {"ζ = 0": [0, 0, 0, 71, 91, 104, 151, 153, 204, 208, 212, 314, 352, 355, 355, 395, 401, 402, 421, 452, 507, 529, 529, 578, 594, 717, 938, 1025, 1079, 1105, 1123, 1132, 1170], "ζ = 1/4*": [-39, 52, 89, 113, 119, 137, 149, 156, 187, 218, 250, 301, 333, 335, 351, 369, 381, 394, 422, 447, 514, 529, 534, 591, 599, 721, 949, 1007, 1076, 1107, 1116, 1134, 1174], "ζ = 1/2": [-56, 94, 111, 112, 129, 135, 158, 199, 209, 263, 266, 274, 290, 312, 348, 355, 368, 373, 425, 443, 507, 533, 546, 593, 612, 724, 966, 982, 1074, 1109, 1112, 1134, 1176]}}, "density_of_states": {"bin_width_cm-1": 100, "percent_of_modes": [8, 17, 10, 17, 8, 12, 3, 3, 0, 4, 8, 10, 0], "percent_imaginary": 1.5}, "mean_frequency_cm-1": null, "zero_point_energy_meV_per_atom": null, "vibrational_entropy_J_per_K_mol_atoms": null, "isochoric_heat_capacity_J_per_K_mol_atoms": null}, "ground_state": {"method": "r²SCAN", "program": "our DFT code", "energy_above_hull_meV_per_atom": 0, "magnetic_order": "antiferromagnetic"}, "notes_on_the_results": {"notes": ["There are imaginary modes at 3 of the 6 wavevectors that were calculated. The lowest calculated mode is 56i cm⁻¹ at q = (0, 0, 1/2). It has 55% of its kinetic energy on O and 42% on Cu. O moves furthest. So the crystal would distort at 0 K, unless zero-point motion prevents it. Heat can make such a structure stable, which harmonic phonons can't show.", "The sums over the modes don't count as values, since they need every mode to be real. With every imaginary mode, which is 1.5% of all, taken as a real one of the same size, the sums over the zone give a mean frequency of 481 cm⁻¹, a zero-point energy of 89.5 meV per atom, and at 298 K an entropy of 18.2 and a heat capacity of 16.5 J/(K·mol of atoms). The lowest gap in the spectrum runs from 464 to 492 cm⁻¹.", "The forces are those of its calculated antiferromagnetic order at 0 K.", "The remaining notes are on the crystal's structure and ground state.", "Without a U, the gap in r²SCAN of a compound with moments on an open d shell can be several times too narrow."]}, "run_times": {"this_property": ["Our DFT code, r²SCAN single point, 90 runs (spin-polarised): from 13 s (22 atoms, 96 k-points) to 59 s (44 atoms, 48 k-points) on 16 vCPUs, summing to 44 min.", "Our DFT code, PBEsol+U single point, 4 runs (22 atoms, spin-polarised): from 7 s to 8 s (both of those: 40 k-points) on 4 vCPUs (AMD EPYC), summing to 29 s.", "Our DFT code, PBEsol+U single point (22 atoms, 162 k-points, spin-polarised): 11 s on 16 vCPUs (AMD EPYC).", "Our DFT code, PBEsol+U search for the lowest filling of the orbitals, 2 runs (22 atoms, 12 k-points, spin-polarised, light settings): 5 to 11 s each on 4 vCPUs (AMD EPYC).", "Our DFT code, PBEsol+U relaxation (22 atoms, 40 k-points, spin-polarised, 6 steps): 10 s on 16 vCPUs (AMD EPYC).", "Our DFT code, PBEsol+U single point with band energies, 3 runs (22 atoms, 162 k-points, spin-polarised): from 14 s (bands at 40 k-points) to 23 s (bands at 110 k-points) on 16 vCPUs (AMD EPYC), summing to 52 s.", "Our DFT code, PBEsol+U DFPT permittivity and Born charges with their ground state (22 atoms, 60 k-points, 144-point k-mesh for the field's response in a reduced basis, spin-polarised): 6.3 min on 16 vCPUs (AMD EPYC).", "phonopy, phonon spectrum and thermal properties from given force constants (11 atoms): 6 s on 4 vCPUs (AMD EPYC).", "phonopy, phonon density of states from given force constants (11 atoms): 4 s on 4 vCPUs (AMD EPYC).", "phonopy, phonon dispersion from given force constants (11 atoms): 2 s on 4 vCPUs (AMD EPYC).", "Together these used 14 vCPU-hours."]}}